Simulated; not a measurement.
{"property": "capture of carriers at a defect's level", "host": "θ-Al₂O₃", "formula": "Al2O3", "space_group": "C2/m", "defect": "Mg on a site of Al", "symbol": "Mg_Al", "level": "(+1/0)", "lies_on": "site 2 of Al's 2 kinds (6 O at a mean 1.93 Å in the crystal)", "series": ["Capture at the levels of Mg_Al in θ-Al₂O₃", "Capture at the (+1/0) level of Mg_Al in θ-Al₂O₃, alone and with a neighbouring defect", "Capture at the (+1/0) level of defects on a site of Al in θ-Al₂O₃", "Capture at the (+1/0) level of Mg on a cation's site, in several hosts"], "method": "Every value is calculated by DFT, and not measured, in our plane-wave PAW DFT code. Each is under its method's name: the screened hybrid HSE06; DD-r²SCAN, which is r²SCAN with a share of 1/ε∞ = 0.332 of unscreened exact exchange; the middle-range hybrid HISS; or plain r²SCAN, whose gap is too narrow. The cell has 190 sites, on r²SCAN's lattice, with one mean-value k-point and smooth cutoffs centred on 510 eV (HSE06 and HISS) and 540 eV (DD-r²SCAN and r²SCAN). Each charge's start came from a search of many sites, shapes and spins in r²SCAN and HSE06, on an earlier build. HSE06 relaxed those starts. To find two states that a downhill path joins, one charge's structure is then given the other charge and relaxed. Each method relaxed both states at those spins, and followed each along the line through the minima, with closed shells kept unpolarised. Lower electronic states were searched for at both minima's structures, and not at the other points. The points take a looser SCF tolerance than the default, which moved a test's energy by under 0.2 meV. Where the carrier leaves its orbital on the defect, the difference of the two curves is extended as a straight line. Levels have Kumagai and Oba's correction (Phys. Rev. B 89, 195205), and count from that method's own band edges. The ions beyond the cell are added, as a second vibration that a point charge displaces, to the relaxation energies, Huang–Rhys factors, light, barriers and cross-sections. Cross-sections follow Alkauskas, Yan and Van de Walle (Phys. Rev. B 90, 075202), on each method's anharmonic curves. All take HSE06's electron–phonon coupling with the bands within 26 meV of the edge, uncorrected for the cell's charge, and a point charge's Sommerfeld factor at HSE06's harmonic mean mass. That analysis is by our own code. There is no spin–orbit coupling, dispersion term, vibrational entropy or narrowing of the gap by vibrations.", "lab_check": {"result": "This kind missed most of the marks that were set before it was compared with measurements. Only its levels passed. The figures are HSE06's, mostly for Si, Ge and GaN, and no gate oxide or silicon nitride was checked.", "levels": "Passed in HSE06 and DD-r²SCAN, and missed in the other two. 55 of 57 were found, and missed by 0.13 eV on average (10% of the gap), and by up to 0.67. DD-r²SCAN's missed by 0.13, HISS's by 0.18 and r²SCAN's by 0.28. Differences within a host missed by 0.14 eV, which is 90% of their mean size, though those over 0.2 eV had the right sign in 93% of pairs. The only three in oxides (Ga₂O₃ and ZnO) were all about 0.4 eV too shallow (34 to 71% of their depth). HSE06's gaps of GaN and AlN are 8% too narrow, and the other hybrids' 5 to 16% too wide. Oxides' gaps may be further off.", "relaxation_energies": "Missed. 20 were too large by 0.17 eV on average (53% of the measured mean), as an offset and not a factor, and the other hybrids' were larger still. In GaN about 0.07 eV of that comes from how the measured ones are defined. Changes within a host were good to 28%, and those over 0.1 eV had the right sign in 96% of pairs. Ten phonon energies were 37% too low, largely as they leave out the ions beyond the cell.", "light": "Missed. All 16 energies were too low, by 0.45 eV on average (17%; DD-r²SCAN's missed by 12% and HISS's by 11%) and by up to 1.3 in ZnO, though changes over 0.2 eV within a host all had the right sign. Ten widths in GaN were within 11% on average, but their order was unreliable.", "cross_sections": "Missed badly. 30 of 44 got a value. The 16 that release under three times their relaxation energy were off by a median factor of 10, and by up to 10⁵. The other 14 were off by a median factor of about 6,000, and by up to 10¹⁰ or more, nearly all too low, as were all 7 at attractive centres.", "barriers": "Missed. The cross-sections' own had a value for only 11, which missed by 0.02 eV on average, or as much as their size. Of the 16 classical barriers on the curves, 8 were under 0.1 eV, and the rest were 0.12 to 2.3 eV. So a high barrier or a small cross-section here doesn't show that the real capture is slow."}, "known_error": "A random sample, of 69 levels of 25 defects, was repeated in HSE06 in a cell about twice as large, at one k-point. In gaps over 2 eV the levels moved by 0.3% of the gap on average, the relaxation energies by 1.5% of their mean and the barriers by 5% of theirs. In narrower gaps those were 1.3%, 7% and 27%, the last mostly in a few cases. Cross-sections typically moved under twofold, but at worst by over 10⁵ (in Ge). By the later, fuller set of those repeats, about one in nine distances between the minima, and one in seven Huang–Rhys factors, moved by 10% or more. Searching 26 crossings in all coordinates changed their barriers by about 20% of their mean, and lowered 5 by over 0.1 eV. In a small cell, VASP's HSE06 repeated 172 sums of the two relaxation energies to 0.3% of their mean in the wider gaps, and to 0.5% in the narrower. In one more it ended in another electronic state, and was 55% higher. A barrier that rests on an extended curve is rough. Searching 61 defects again, with three times the random moves, found a lower state at 7 of their 183 stable charges (4%).", "definitions": "Q is the mass-weighted distance along the straight line from the higher charge's minimum (x = 0) to the lower's (x = 1). A charge's relaxation energy is its energy at the other's structure above its own minimum. Its phonon energy is from the cell's curvature along Q about that minimum, and its Huang–Rhys factor counts the phonons in its relaxation. A barrier on the curves is the least classical energy at which the two states meet, with the carrier at its band's edge. Tunnelling or a crossing off the line can make a real activation energy far lower, and a repulsive centre's field adds to it. Marcus's is (released − λ)²/4λ, for the mean relaxation energy λ, where the two are within twofold. A capture is inverted if it releases more than the final charge's relaxation energy. Light's energies are vertical ones, between the level and that band's edge. They're given where they lie in the gap and both charges keep the carrier on the defect, and don't show that it glows. A width is at half height, for a Gaussian. It takes one vibration along the line for all those in the cell, and so is narrower than they would give wherever soft and stiff ones both take part. A cross-section is for direct capture by many phonons alone, into one final structure, and is the coefficient over √(3kT/m), with the density-of-states mass. It leaves out capture through excited or hydrogen-like states, other vibrations, Auger capture and light, so a real one can be far larger. The carrier is taken to be in its band, though many oxides trap holes by themselves. A host's atom between the sites, with an empty site beside it, has sometimes just swung aside by about 1 Å, with its bonds whole. A small v is a vacancy.", "notes_with_values_in_HSE06_unless_they_name_another_method": ["Some of these results are doubtful; see the notes after them."], "band_gap_eV": {"HSE06": 6.58, "DD-r²SCAN": 8.65, "HISS": 7.84, "r²SCAN": 5.57}, "level_above_valence_band_eV": {"HSE06": 0.19, "DD-r²SCAN": 1.38, "HISS": 0.78}, "distance_between_the_minima_u½Å": {"HSE06": 1.58, "DD-r²SCAN": 1.73, "HISS": 1.74}, "longest_move_of_an_atom_Å": {"HSE06": 0.17, "DD-r²SCAN": 0.19, "HISS": 0.19}, "part_of_each_relaxation_energy_from_ions_beyond_the_cell_eV": 0.37, "states": [{"charge": 1, "net_spin_μB": 2, "structure_in_HSE06": "One Mg lies on a 6-fold site of Al, with 6 O at 1.94 to 2.12 Å.", "relaxation_is_a_rough_one_from_an_extended_curve_in": "HSE06, DD-r²SCAN and HISS", "relaxation_energy_eV": {"HSE06": 0.98, "DD-r²SCAN": 1.48, "HISS": 1.45}, "phonon_energy_meV": {"HSE06": 50, "DD-r²SCAN": 55, "HISS": 55}, "Huang_Rhys_factor": {"HSE06": 16.0, "DD-r²SCAN": 24.0, "HISS": 23.0}}, {"charge": 0, "net_spin_μB": 1, "structure_in_HSE06": "One Mg lies on a 6-fold site of Al, with 6 O at 1.96 to 2.12 Å.", "relaxation_energy_eV": {"HSE06": 1.18, "DD-r²SCAN": 1.63, "HISS": 1.64}, "phonon_energy_meV": {"HSE06": 61, "DD-r²SCAN": 63, "HISS": 63}, "Huang_Rhys_factor": {"HSE06": 17.0, "DD-r²SCAN": 24.0, "HISS": 24.0}}], "electron_capture": {"reaction": "Mg_Al(+1) + e⁻ → Mg_Al(0)", "centre": "attractive", "energy_released_eV": {"HSE06": 6.38, "DD-r²SCAN": 7.27, "HISS": 7.06}, "barrier_rests_on_an_extended_curve_in": "HSE06, DD-r²SCAN and HISS", "barrier_on_the_curves_eV": {"HSE06": "over 2.5", "DD-r²SCAN": "over 2.5", "HISS": "over 2.5"}, "Marcus's_barrier_eV": {"HSE06": "over 2.5", "DD-r²SCAN": "over 2.5", "HISS": "over 2.5"}, "emitted_light_eV": {"HSE06": 5.2, "DD-r²SCAN": 5.64, "HISS": 5.42}, "its_width_at_0_K_eV": {"DD-r²SCAN": 0.79, "HISS": 0.79}, "doubts_on_the_cross_section": "In HSE06 the capture releases over three times its relaxation energy, where one vibration gives far too little, and other routes usually take over. The coupling along the line is very weak, as it is where symmetry forbids it, so other vibrations, or a band just past the edge, may carry the capture. The coupling was taken at a minimum beyond the stretch over which the curves follow one orbital, so it may be another orbital's. An attractive centre often captures much faster through its hydrogen-like states.", "direct_multiphonon_cross_section_at_300_K_cm²": {"HSE06": "under 1e-24", "DD-r²SCAN": "under 1e-24", "HISS": "under 1e-24"}, "in_HSE06": {"coupling_eV_per_u½Å": 0.0012, "coupling_taken_at": "Mg_Al(+1)", "Sommerfeld_factor_at_300_K": 12.0}}, "hole_capture": {"reaction": "Mg_Al(0) + h⁺ → Mg_Al(+1)", "centre": "neutral", "energy_released_eV": {"HSE06": 0.19, "DD-r²SCAN": 1.38, "HISS": 0.78}, "barrier_rests_on_an_extended_curve_in": "HSE06, DD-r²SCAN and HISS", "barrier_on_the_curves_eV": {"DD-r²SCAN": 0.0, "HISS": 0.09}, "Marcus's_barrier_eV": {"HSE06": 0.18, "DD-r²SCAN": 0.0, "HISS": 0.09}, "absorbed_light_that_frees_the_carrier_eV": {"HSE06": 1.38, "DD-r²SCAN": 3.02, "HISS": 2.42}, "doubts_on_the_cross_section": "The coupling was taken at a minimum beyond the stretch over which the curves follow one orbital, so it may be another orbital's. A value over 6.5e-15 cm² passes what s-wave scattering allows at 300 K, so it only shows that the capture is very fast.", "direct_multiphonon_cross_section_at_300_K_cm²": {"HSE06": 1.7e-16, "DD-r²SCAN": 5.9e-14, "HISS": 4.4e-15}, "its_range_among_the_hybrids_in_decades": 2.5, "in_HSE06": {"coupling_eV_per_u½Å": 0.068, "coupling_taken_at": "Mg_Al(+1)", "Sommerfeld_factor_at_300_K": 1.0, "coefficient_at_300_K_cm³_per_s": 7.7e-10, "cross_section_cm²": {"150 K": 6.4e-17, "450 K": 4.3e-16}, "its_activation_energy_near_300_K_eV": 0.06}}, "agreement_between_methods": {"the_level_lies": {"in the gap's lower half": "HSE06, DD-r²SCAN and HISS"}, "the_lower_barrier_on_the_curves_is": {"the hole's": "HSE06, DD-r²SCAN and HISS"}, "the_electron's_capture_is": {"inverted": "HSE06, DD-r²SCAN and HISS"}, "the_hole's_capture_is": {"not inverted": "HSE06, DD-r²SCAN and HISS"}, "range_of_λ_among_the_hybrids_as_percent_of_its_mean": 34}, "atoms_in_HSE06": {"orbital_that_takes_the_carrier": "By Löwdin's projections at x = 0.5 and one k-point, which can make like atoms differ, it has 52% on O6 (mostly p), 7% on O7 (mostly p) and 6% on O10 (mostly p), and 7% on the half of the atoms that is furthest from the defect.", "bonds_and_near_distances_that_change_most_Å_from_+1_to_0": ["O6–Al1 1.971 → 1.826", "O6–Mg1 2.116 → 1.993", "Al1–O9 1.899 → 2.017", "Al2–O6 1.831 → 1.720", "O4–Mg1 2.031 → 2.118", "O8–Al3 2.048 → 1.974"], "columns": "atom | place at x = 0, in Å from the defect's middle | move to x = 1, in Å | moments at x = 0 and 1, in μB | Bader charges likewise", "nearest_atoms": ["Mg1 | 0.00 0.00 0.00 | -0.03 0.07 0.09 | 0.01 0.01 | 1.75 1.75", "O1 | 1.86 0.00 0.55 | 0.02 -0.02 -0.02 | 0.05 0.03 | -1.67 -1.69", "O2 | -1.94 0.00 -0.50 | -0.02 -0.02 -0.03 | 0.02 0.01 | -1.71 -1.71", "O3 | 0.09 1.58 -1.27 | -0.01 -0.01 -0.02 | 0.00 0.00 | -1.72 -1.72", "O4 | 0.09 -1.58 -1.27 | 0.00 0.01 0.02 | 0.00 0.00 | -1.72 -1.72", "O5 | -0.33 -1.58 1.36 | -0.01 -0.01 0.01 | 0.75 0.74 | -1.04 -1.05", "O6 | -0.33 1.58 1.36 | -0.09 -0.01 -0.04 | 0.75 0.00 | -1.04 -1.70", "Al1 | -0.04 3.01 0.03 | -0.02 -0.09 0.11 | 0.01 0.00 | 2.59 2.59", "O7 | 1.77 2.89 0.49 | 0.03 0.03 -0.02 | 0.06 0.00 | -1.68 -1.72", "Al2 | 0.08 1.48 3.15 | -0.04 0.00 -0.16 | 0.02 0.00 | 2.57 2.56", "O8 | -1.88 2.92 -0.46 | -0.02 0.03 -0.04 | 0.02 0.00 | -1.71 -1.73", "O9 | 0.10 4.40 -1.25 | 0.00 -0.01 0.02 | 0.00 0.00 | -1.73 -1.73", "O10 | -2.73 2.89 2.46 | -0.06 0.03 0.02 | 0.03 0.00 | -1.69 -1.71", "Al3 | -1.75 4.39 -1.87 | 0.01 -0.02 0.02 | 0.00 0.00 | 2.59 2.59"]}, "curves_in_HSE06": {"columns": "x | Q in u½Å | the cell's energy in eV above its own minimum, of Mg_Al(+1) | of Mg_Al(0). Brackets mark a point that the curve leaves out, as one charge's electrons are changing their state there or before it, and a dash one that wasn't obtained.", "points": ["-1.81 | -2.85 | 2.598 | –", "-1.33 | -2.09 | 1.399 | –", "-0.87 | -1.38 | 0.604 | –", "-0.46 | -0.73 | 0.164 | (1.310)", "0.00 | 0.00 | 0.000 | (0.819)", "0.25 | 0.39 | 0.043 | 0.531", "0.50 | 0.79 | 0.150 | 0.257", "0.75 | 1.18 | (0.248) | 0.067", "1.00 | 1.58 | (0.299) | 0.000", "1.37 | 2.15 | (0.463) | 0.150", "1.73 | 2.72 | (0.907) | 0.612", "2.08 | 3.29 | (1.683) | 1.413", "2.45 | 3.87 | (2.857) | 2.614"]}, "host_crystal": {"primitive_cell_Å": ["0.0000 2.9100 0.0000", "-1.3533 0.0000 5.4554", "5.9045 -1.4550 -0.0128"], "supercell_matrix": [[4, -1, 0], [1, -1, -2], [3, 2, 1]], "nearest_image_Å": 12.9, "means_over_directions_in_r²SCAN": {"optical_permittivity": 3.01, "static_permittivity": 8.41, "mean_longitudinal_optical_phonon_meV": 105}, "masses_of_one_band_and_valley_in_HSE06": {"electron": {"density_of_states": 0.38, "harmonic_mean": 0.38}, "hole": {"density_of_states": 6.6, "harmonic_mean": 4.1}}}, "notes_on_the_results": {"notes_with_values_in_HSE06_unless_they_name_another_method": ["In HSE06 the carrier changes its orbital on the defect between the minima. The curves keep to one orbital, so barriers beyond that change are less sure.", "In r²SCAN a carrier spread over the cell on relaxing, so there are no values."]}, "run_times": ["HSE06 relaxation and search for lower electronic states in our DFT code, 3 runs (190 atoms): 26 to 46 s each on one H100.", "HSE06 in our DFT code: both charges' relaxations, the points of both curves, and the searches for lower electronic states (190 atoms): 209 s on one H100.", "HSE06 relaxation of the perfect supercell, and band edges in the primitive cell, in our DFT code (190 atoms): 13 s on one H100.", "HSE06 electron–phonon couplings with the band edges in our DFT code (190 atoms): 87 s on one H100.", "DD-r²SCAN in our DFT code: both charges' relaxations, the points of both curves, and the searches for lower electronic states (190 atoms): 320 s on one H100.", "DD-r²SCAN relaxation of the perfect supercell, and band edges in the primitive cell, in our DFT code (190 atoms): 14 s on one H100.", "HISS in our DFT code: both charges' relaxations, the points of both curves, and the searches for lower electronic states (190 atoms): 285 s on one H100.", "HISS relaxation of the perfect supercell, and band edges in the primitive cell, in our DFT code (190 atoms): 23 s on one H100.", "r²SCAN in our DFT code: both charges' relaxations, the points of both curves, and the searches for lower electronic states (190 atoms): 792 s on 32 vCPUs (AMD EPYC 9755).", "r²SCAN relaxation of the perfect supercell, and band edges in the primitive cell, in our DFT code (190 atoms): 19 s on 32 vCPUs (AMD EPYC)."]}